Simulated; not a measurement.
{"title": "Cl* + H* → HCl(g), at the two atoms of one dimer (Ge–Cl and Ge–H) on otherwise H-covered Ge(001)-2×1, strained by +1.5% in its plane", "sort": "recombinative desorption", "process": "epitaxy on Ge from the vapour, or its doping, pretreatment or contamination", "equation": "Cl* + H* → HCl(g)", "surface": "H-covered Ge(001)-2×1, strained by +1.5% in its plane: rows of dimers, eight to a cell. Each dangling bond bears H, except at the reacting site. The site is the two atoms of one dimer (Ge and Ge), of which the first bears Cl and the second H. In the equation, * marks a group on the surface.", "series": [{"series": "recombinative desorption, as the strain changes (reaction: Cl* + H* → HCl(g); crystal: Ge; face: (001)-2×1; cover of the other sites: H; at the two atoms of one dimer (Ge–Cl and Ge–H))", "what_changes": "the strain", "here": "strained by +1.5% in its plane"}, {"series": "recombinative desorption, as the crystal changes (reaction: Cl* + H* → HCl(g); face: (001)-2×1; cover of the other sites: H; site: the two atoms of one dimer; strain: strained by +1.5% in its plane)", "what_changes": "the crystal", "here": "Ge, at the two atoms of one dimer (Ge–Cl and Ge–H)"}, {"series": "recombinative desorption, as the reaction changes (crystal: Ge; face: (001)-2×1; cover of the other sites: H; site: the two atoms of one dimer; strain: strained by +1.5% in its plane)", "what_changes": "the reaction", "here": "Cl* + H* → HCl(g), at the two atoms of one dimer (Ge–Cl and Ge–H)"}, {"series": "recombinative desorption, as the cover of the other sites changes (reaction: Cl* + H* → HCl(g); crystal: Ge; face: (001)-2×1; strain: strained by +1.5% in its plane; at the two atoms of one dimer (Ge–Cl and Ge–H))", "what_changes": "the cover of the other sites", "here": "H"}, {"series": "recombinative desorption, as the site changes (reaction: Cl* + H* → HCl(g); crystal: Ge; face: (001)-2×1; cover of the other sites: H; strain: strained by +1.5% in its plane)", "what_changes": "the site", "here": "at the two atoms of one dimer (Ge–Cl and Ge–H)"}], "method": {"slab": "The slab has 7 atomic layers, and was built, before its strain, at the bulk's r²SCAN+rVV10 lattice constants. Its lowest two layers are held, as is the underside's ending of H. The top's reconstruction and cover were chosen, and weren't tested against others. For this record DFT relaxed all but the 64 held atoms of the slab's 160 (Ge₁₁₂H₄₇Cl), in a periodic cell of 16.24 by 16.24 Å at 90° (2.64 nm²) that is 25 Å high.", "dft": "Plane-wave PAW DFT in our DFT code, with a cutoff of 510 eV (around which the plane waves fade out), the single k-point (0.25, 0.25), Gaussian smearing of 0.02 eV and a dipole correction. Each gas is one molecule in a box, at the same cutoff. Structures were converged on r²SCAN+rVV10's own forces, to 0.03 eV/Å unless a doubt says otherwise, by our optimiser, in which a learned potential only chooses the next point. Each energy is then a single point with a search for lower electronic states, magnetic ones included. The values in HSE06-D3(BJ), rev-vdW-DF2 and RPBE are such single points on r²SCAN+rVV10's structures, and not those methods' own minima or saddles. RPBE has no dispersion term, so can put a state that dispersion binds, as it does a large adsorbed molecule, far too high.", "search": "Paths were searched with the potential PET-MAD (PET-MAD-S 1.6, learned from r²SCAN without spin), with D3(BJ) added. From 3 choices of reacting atoms it relaxed 189 poses with the bonds half made, tried to climb from 3 of them to saddles, and drove the bonds from 20 other starts, and found 21 paths, repeats included. One of the lowest paths was then tried in DFT. A lower path, or another reaction altogether, may exist.", "clusters": "A value “on a cluster” is the slab's in HSE06-D3(BJ), plus the named method's less HSE06-D3(BJ)'s on H13ClGe9, which is cut from each structure around the reacting atoms, with H on its 12 cut bonds. A gas is its own cluster. Those runs are our DFT code's, all-electron and scalar-relativistic, with the functionals in x2c-TZVPPall with added diffuse functions, and with no counterpoise correction. Whatever the cluster leaves out, such as most of a molecule's binding by dispersion, stays the hybrid's. As a test of the cut, the change from r²SCAN+rVV10 to HSE06-D3(BJ) in the reaction energy differs by 0.01 eV between cluster and slab, or 0% of that value.", "zero_point_terms": "They are harmonic, from the vibrations of 8 atoms at and around the reacting bonds, with all the others held. Each is for r²SCAN+rVV10's own states, and needn't suit a method whose value is between others."}, "known_errors": ["This sort of step missed our check against measurements. Against 6 measured barriers to the desorption of H₂ from Si, Ge and diamond, and of HCl and HBr from Ge, with zero-point terms added and the lowest of our mechanisms for each, r²SCAN+rVV10 was off by 0.33 eV on average (15% of their mean size), and too high in 4. On the same structures the error was 0.34 eV (15%) in HSE06-D3(BJ), 0.43 eV (19%) in rev-vdW-DF2, 0.49 eV (21%) in RPBE. Of 8 differences over 0.3 eV between those cases, r²SCAN+rVV10 had the right sign in 8, and was off by 0.63 eV (39%) on average. Most of the references rest on desorption peaks with an assumed prefactor, and are uncertain by about 15%. The largest misses, on diamond, are each for one mechanism. ", "In 94 random steps of this kind, a second search with two to four times the tries found a path more than 0.1 eV lower, or one with no barrier, in 6, where barriers averaged 1.0 eV. Six slower ones hadn't ended, and neither search can find a mechanism that wasn't among its routes.", "On our structures, mostly of non-metals, VASP's single points repeated 133 of r²SCAN+rVV10's barriers to 0.008 eV on average (1% of their mean size), and 159 reaction energies to 0.012 eV (1%). A finer k-mesh moved such values by under 0.01 eV on average (under 1%), and by 0.17 eV at most.", "Energies are electronic ones, extrapolated to no smearing, with no zero-point, thermal or entropy terms and no spin–orbit coupling. They hold for this slab and coverage, and the slab's size wasn't varied for this case."], "reacting_bonds": {"site_and_mechanism": "the two groups join and leave", "bonds_to_form": ["Cl160–H159"], "bonds_to_break": ["Ge12–H159"], "pairs_that_the_search_drew_together": ["Ge11–H159"], "bonds_free_to_break_or_stay": ["Ge11–Cl160"]}, "outcome": "No saddle was found. The atoms were dragged into the product's bonding, and fell out of it when they were let go. So as far as it was followed, the step needs only the rise to the products apart. The rest of the way to the gas wasn't calculated.", "values": [{"quantity": "rise with no saddle", "definition": "The energy of the products apart less that of the surface before the step. r²SCAN+rVV10 found no saddle on the way. The other methods didn't test for one.", "eV": {"r²SCAN+rVV10": 2.12, "HSE06-D3(BJ)": 2.08, "rev-vdW-DF2": 1.72, "RPBE": 1.46, "ωB97M-V on a cluster": 2.16}, "agreement": "The slab's 3 methods with dispersion span 0.40 eV, or 19% of r²SCAN+rVV10's value.", "zero_point_term_to_add_eV": {"r²SCAN+rVV10": -0.06}}, {"quantity": "reaction energy", "definition": "The energy of the products apart less that of the surface before the step. It's negative where the step releases energy. The surface after is the lowest of 3 relaxed forms.", "eV": {"r²SCAN+rVV10": 2.12, "HSE06-D3(BJ)": 2.08, "rev-vdW-DF2": 1.72, "RPBE": 1.46, "ωB97M-V on a cluster": 2.16}, "agreement": "The slab's 3 methods with dispersion agree on the sign, and span 0.40 eV, or 19% of r²SCAN+rVV10's value. RPBE, without dispersion, has the same sign as r²SCAN+rVV10.", "zero_point_term_to_add_eV": {"r²SCAN+rVV10": -0.06}}], "states": {"about": "All of these are r²SCAN+rVV10's, unless a key names another method. An atom's number is its place in the cell, and a bonded neighbour is any atom within about 1.3 times the sum of the covalent radii, which at a saddle can be a mere contact. Energies count from the surface before the step, with any arriving gas far away. Stiff vibrations are the harmonic ones above 1300 cm⁻¹, of the atoms around the reacting bonds alone. Bader's charges are left out where their basins were doubtful, and on a slab with covalent bonds between like atoms, where their signs can mislead. Löwdin's are on another scale, and are too positive by the electrons that their orbitals miss, as their mean shows. A slab's gap and edges are those of the whole thin slab at its k-points, surface states and underside included, so they aren't the material's own. Those points omit Γ, so they can overstate even the slab's gap, and serve only to compare states. Where a molecule has no bound empty level, its LUMO is a state of its box. The dipole is the whole cell's, and is positive where its positive end is on top.", "in_order": [{"state": "the surface before the step", "is": "a minimum", "energy_eV": 0.0, "lengths_Å": {"Cl160–H159": 3.75, "Ge12–H159": 1.54, "Ge11–H159": 3.34, "Ge11–Cl160": 2.19}, "stiff_vibrations_per_cm": [2059], "bonded_neighbours_Å": {"Ge11": "Cl160 2.19, Ge23 2.47, Ge27 2.47, Ge12 2.51", "Ge12": "H159 1.54, Ge28 2.46, Ge24 2.46, Ge11 2.51", "H159": "Ge12 1.54", "Cl160": "Ge11 2.19"}, "loewdin_charges_e": {"Ge11": 0.31, "Ge12": 0.09, "H159": -0.01, "Cl160": -0.28, "mean of all atoms": 0.03}, "gap_eV": {"r²SCAN+rVV10": 1.71, "HSE06-D3(BJ)": 2.1}, "band_edges_from_the_vacuum_eV": {"r²SCAN+rVV10": {"highest_filled": -5.32, "lowest_empty": -3.6}, "HSE06-D3(BJ)": {"highest_filled": -5.49, "lowest_empty": -3.39}}, "dipole_e_Å": -0.06}, {"state": "the path's start", "is": "a minimum", "energy_eV": 0.0, "lengths_Å": {"Cl160–H159": 3.74, "Ge12–H159": 1.54, "Ge11–H159": 3.34, "Ge11–Cl160": 2.19}}, {"state": "the path's end", "is": "no minimum, but the point to which the atoms were dragged", "energy_eV": 1.93, "lengths_Å": {"Cl160–H159": 1.29, "Ge12–H159": 3.17, "Ge11–H159": 3.68, "Ge11–Cl160": 3.95}}, {"state": "the surface after the step", "is": "a minimum", "bonded_neighbours_Å": {"Ge11": "Ge23 2.45, Ge27 2.45, Ge12 2.50", "Ge12": "Ge11 2.50, Ge28 2.53, Ge24 2.54"}, "loewdin_charges_e": {"Ge11": 0.21, "Ge12": -0.1, "mean of all atoms": 0.03}, "gap_eV": {"r²SCAN+rVV10": 1.09, "HSE06-D3(BJ)": 1.46}, "band_edges_from_the_vacuum_eV": {"r²SCAN+rVV10": {"highest_filled": -5.1, "lowest_empty": -4.01}, "HSE06-D3(BJ)": {"highest_filled": -5.25, "lowest_empty": -3.79}}, "dipole_e_Å": 0.12}, {"state": "the leaving gas", "is": "a molecule of HCl", "lengths_Å": {"Cl160–H159": 1.28}, "stiff_vibrations_per_cm": [2972], "bonded_neighbours_Å": {"H159": "Cl160 1.28", "Cl160": "H159 1.28"}, "loewdin_charges_e": {"H159": 0.28, "Cl160": -0.19, "mean of all atoms": 0.05}, "homo_lumo_gap_eV": {"r²SCAN+rVV10": 7.77, "HSE06-D3(BJ)": 8.29}}]}, "structures": {"about": "Positions in Å of the reacting groups and the atoms that hold them, with the vacuum along +z. The slab is periodic in its plane, so two bonded atoms may be printed a cell apart. The minima and saddles are r²SCAN+rVV10's.", "the path's start": "Ge11 8.92 8.12 15.16; Ge12 11.43 8.12 15.22; Ge23 8.24 6.06 13.97; Ge24 12.06 6.09 13.98; Ge27 8.24 10.18 13.97; Ge28 12.06 10.16 13.98; H159 11.88 8.12 16.69; Cl160 8.18 8.12 17.22", "the surface after the step": "Ge11 9.22 8.12 14.85; Ge12 11.60 8.12 15.61; Ge23 8.23 6.05 13.99; Ge24 12.06 6.18 14.04; Ge27 8.23 10.19 13.99; Ge28 12.06 10.06 14.04"}, "run_times": ["relaxations with the learned potential PET-MAD and D3(BJ) (160 atoms): 30 s on 8 vCPUs (AMD EPYC).", "search for the step's paths with the learned potential PET-MAD and D3(BJ) (160 atoms): 3,604 s on 16 vCPUs (AMD EPYC).", "r²SCAN+rVV10 relaxation in our DFT code, with the learned potential PET-MAD choosing the steps, 4 runs (158 to 160 atoms): 113 to 548 s each on 16 vCPUs (AMD EPYC, Intel Xeon).", "r²SCAN+rVV10 single point in our DFT code, with a search for lower electronic states, 7 runs (158 to 160 atoms): 214 to 788 s each on 16 vCPUs (AMD EPYC, Intel Xeon).", "r²SCAN+rVV10 search for saddles and their ends in our DFT code, with the learned potential PET-MAD choosing the steps (160 atoms): 6,827 s on 16 vCPUs (AMD EPYC).", "r²SCAN+rVV10 relaxation of a molecule in our DFT code, with the learned potential PET-MAD choosing the steps (2 atoms): 31 s on 8 vCPUs (Intel Xeon).", "r²SCAN+rVV10 single point of a molecule in our DFT code, with a search for lower electronic states (2 atoms): 12 s on 8 vCPUs (AMD EPYC).", "rev-vdW-DF2 single point of a molecule in our DFT code, with a search for lower electronic states (2 atoms): 9 s on 8 vCPUs (AMD EPYC).", "RPBE single point of a molecule in our DFT code, with a search for lower electronic states (2 atoms): 5 s on 8 vCPUs (AMD EPYC).", "HSE06-D3(BJ) single point of a molecule in our DFT code, with a search for lower electronic states (2 atoms): 9 s on 8 vCPUs (AMD EPYC).", "rev-vdW-DF2 single point in our DFT code, with a search for lower electronic states, 2 runs (158 to 160 atoms): 183 to 201 s each on 16 vCPUs (AMD EPYC).", "RPBE single point in our DFT code, with a search for lower electronic states, 2 runs (158 to 160 atoms): 258 to 643 s each on 16 vCPUs (Intel Xeon).", "a run of our DFT code that needed more memory, 2 runs (158 to 160 atoms): 807 to 1,917 s each on 16 vCPUs (Intel Xeon).", "HSE06-D3(BJ) single point in our DFT code, with a search for lower electronic states (160 atoms): 2,773 s on 32 vCPUs (Intel Xeon).", "HSE06-D3(BJ) single point in our DFT code, with a search for lower electronic states (158 atoms): 36 s on one H100.", "r²SCAN+rVV10 force constants by finite differences in our DFT code, 2 runs (158 to 160 atoms): 1,573 to 4,241 s each on 16 vCPUs (Intel Xeon).", "r²SCAN+rVV10 force constants by finite differences in our DFT code (2 atoms): 19 s on 8 vCPUs (AMD EPYC).", "single points of a molecule or a capped cluster in HSE06-D3(BJ), ωB97M-V, r²SCAN+rVV10, in a triple-zeta basis, in our DFT code (23 atoms): 34 s on 16 vCPUs (AMD EPYC).", "single points of a molecule or a capped cluster in HSE06-D3(BJ), ωB97M-V, r²SCAN+rVV10, in a triple-zeta basis, in our DFT code, 2 runs (2 to 21 atoms): 6 to 87 s each on 8 vCPUs (AMD EPYC)."]}